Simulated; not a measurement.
{"formula": "Eu6OsO12", "space_group": "R-3", "property": "magnetic ground state among collinear orders", "method": {"name": "r²SCAN", "program": "dft", "known_error": "On compounds whose moments are Eu's in our tests, it told rightly whether a magnet has a net moment or is an antiferromagnet in 40 of 65, gave a net moment to 25 of the 51 antiferromagnets, and gave moments to all 6 that have no magnetic order. Its competing phases and elements may have used any of our builds. Put on one zero, their energies agreed within 0.13 meV per atom in nine of ten, but about one magnetic run in fifty ended in another state."}, "notes": ["The moments are spins alone, and a site's is that within a sphere whose radius is about 0.4 of its atom's shortest bond. That holds only a third to three quarters of a 4d or 5d ion's spin.", "A label such as O1 counts that element's sites, in the structure's order.", "The values with spin–orbit coupling rest on a further run, with no atom moved and the spins started along c. All the others leave it out.", "The polarisation is averaged over about 0.1 eV.", "r²SCAN can make the volume of a compound of divalent Eu 5% too small. It also binds trivalent Eu too weakly, by about 0.6 eV for each Eu atom beyond its usual error, in our test against measurement.", "The magnetic orders were compared without spin–orbit coupling, which is strong on Os, and can change which is lowest.", "r²SCAN can give a metal moments that are too large, or that the real one lacks, and can choose the wrong order."], "caution": "Some of these results are doubtful; see the notes after them.", "values": {"magnetic_order": "ferromagnetic", "kind_of_order_is_decided_in_this_method": false, "net_moment_μB_per_formula_unit": 38.0, "magnetisation_T": 1.63, "site_moments_μB": {"Eu": 5.97, "Os": 0.9, "O1": -0.16, "O2": 0.03}, "spin_polarisation_at_fermi_level_percent": 100, "whole_band_gap_of_the_insulating_spin_eV": 2.53, "with_spin_orbit": {"sizes_of_spin_moments_μB": {"Eu": 5.93, "Os": 0.87, "O": {"from": 0.04, "to": 0.15}}, "net_spin_moment_μB_per_formula_unit": 37.75}, "without_it_on_the_same_k_points": {"sizes_of_spin_moments_μB": {"Eu": 5.97, "Os": 0.9, "O": {"from": 0.03, "to": 0.16}}, "net_spin_moment_μB_per_formula_unit": 38.0}, "list_of_orders": [{"order": "parallel spins", "energy_meV_per_magnetic_atom": 0}, {"order": "spins opposed in 1/3 of the Os–Os pairs at 6.55 Å, none of the Eu–Eu pairs at 3.63 Å and none of the Eu–Os pairs at 3.62 Å", "energy_meV_per_magnetic_atom": 8.0}, {"order": "spins opposed in half of the Os–Os pairs at 6.55 Å, none of the Eu–Eu pairs at 3.63 Å and none of the Eu–Os pairs at 3.62 Å", "energy_meV_per_magnetic_atom": 8.4}, {"order": "spins opposed in all of the Os–Os pairs at 6.55 Å, none of the Eu–Eu pairs at 3.63 Å and none of the Eu–Os pairs at 3.62 Å", "energy_meV_per_magnetic_atom": 14.9}, {"order": "Eu opposed to Os (spins opposed in none of the Os–Os pairs at 6.55 Å, none of the Eu–Eu pairs at 3.63 Å and all of the Eu–Os pairs at 3.62 Å)", "energy_meV_per_magnetic_atom": 15.6}]}, "structure": {"cell": {"a": 9.911, "c": 9.565}, "sites": [["Eu", "18f", 0.0464, 0.2563, 0.6498], ["Os", "3a", 0, 0, 0], ["O", "18f", 0.0334, 0.2261, 0.402], ["O", "18f", 0.0432, 0.1823, 0.8923]], "relaxed_in": "r²SCAN", "starting_structure": "a guess, made by putting other elements into another crystal's structure, and relaxing or resizing it with learned potentials"}, "ground_state": {"method": "r²SCAN", "program": "dft", "energy_above_hull_meV_per_atom": 0}, "notes_on_the_results": {"notes": ["By their coarse meshes of k-points, the list's energies can be several meV off.", "Its Eu has a moment of about 6 μB, which marks it as trivalent, or nearly so. The real trivalent ion has no moment in its ground state, since its orbital moment, which is left out here, cancels its spin. r²SCAN also puts its one empty majority-spin 4f level at or just above the Fermi level, which closes any real gap or makes it far too narrow.", "The magnetic order is undecided, since the lowest states are too close to rank with confidence. One of them has opposed spins and no net moment, and the values are for another.", "This is the lowest state found from ten collinear starts. The list's distances and energies, per Eu or Os atom, are from rougher runs with fewer k-points, on the structure relaxed from parallel spins. With the two compared states relaxed and with the full k-points, the best other state lies 2.5 meV per Eu or Os atom higher. The list leaves out further states, from +15.5 up.", "The Os ions lie on a symmetry axis and, by a rough count from the net moment, may have their d level partly filled, and no run started from a Jahn–Teller distortion that alternates from ion to ion. So r²SCAN could have missed a gap that needs such a distortion, or an order of the orbitals or charges.", "It is a half-metal, with its gap in the minority spin. r²SCAN puts europium's filled 4f states too high, which often closes a gap, and then makes its magnetic order and spin polarisation unreliable. In that functional the crystal's electrons nearly fill whole bands, so the real one may well be a semiconductor.", "Spin–orbit coupling takes the ground state's density of states at the Fermi level from 0.71 to 0.53 per eV per atom. So large a change may come from a sharp peak, and is then unreliable."]}}